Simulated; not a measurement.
{"formula": "Sr2CuWO6", "space_group": "I4/m", "property": "refractive index and optical absorption", "method": {"name": "r²SCAN by independent particles, moved to HSE06's gap, without excitons, local fields, phonons or spin–orbit coupling", "program": "dft", "known_error": "We have no test on magnets, and in our tests on 54 other crystals with direct gaps over 1.2 eV, it missed the refractive index measured below the gap by 3% on average."}, "notes": ["The onsets share the error of HSE06's gap. In our tests on nine magnetic oxides of copper, HSE06's gap was always wider than the measured one, by 1.4 eV on average.", "The remaining notes are on the crystal's structure and ground state.", "r²SCAN can choose the wrong magnetic order, or give one to a crystal that really has none."], "caution": "Some of these results are doubtful; see the notes after them.", "values": {"refractive_index_at_long_wavelengths": 2.1, "electronic_permittivity": 4.39, "refractive_index_at_589_nm": 2.15, "refractive_index_at_589_nm_by_polarisation": {"across c": 2.22, "along c": 2.02}, "birefringence_at_long_wavelengths": 0.159, "birefringence_at_589_nm": 0.197, "abbe_number": 25, "onset_of_direct_absorption_at_1_per_μm_eV": 3.75, "onset_above_band_gap_eV": 0.06, "onset_of_direct_absorption_at_10_per_μm_eV": 4.33, "direct_absorption_at_589_nm_per_μm": 0, "efficiency_of_an_ideal_solar_cell_0.5_μm_thick_by_direct_absorption_percent": 0.4}, "structure": {"cell": {"a": 5.391, "c": 8.543}, "sites": [["Sr", "4d", 0, 0.5, 0.25], ["Cu", "2a", 0, 0, 0], ["W", "2b", 0, 0, 0.5], ["O", "4e", 0, 0, 0.2753], ["O", "8h", 0.2062, 0.3, 0]], "relaxed_in": "r²SCAN", "starting_structure": "a measured one from the Crystallography Open Database"}, "ground_state": {"method": "r²SCAN", "program": "dft", "energy_above_hull_meV_per_atom": 24, "magnetic_order": "antiferromagnetic"}, "notes_on_the_results": {"notes": ["Every transition is moved up by 2.51 eV, which makes the least direct gap 3.74 eV, as in HSE06. The band gap in HSE06 is 3.68 eV, and without phonons nothing is absorbed between the two.", "The transition across r²SCAN's least direct gap is weak: its Kane energy 2|p|²/m is 0.03 eV, as a mean over polarisations (0.05 across c and 0.00 along c). The first transition at that point whose mean Kane energy is 1 eV or more lies 0.63 eV higher.", "The polarisations' onsets lie close together: their spread, from where one reaches 1 per μm to where all do, is 0.07 eV.", "Up to 11 eV, the mean ε₂, smoothed, has peaks of 0.38 at 3.9 eV, 4.8 at 4.5 eV, 2.1 at 5.2 eV and 7.2 at 7.8 eV.", "The shift exceeds the gap that it corrects, so the strength of the absorption near the edge is uncertain. Where that absorption is strong, the index is uncertain too, even at long wavelengths. In a magnet one shift for all transitions is crude, and those within an ion's own shell, which colour many such crystals, are missing. If p, d or f levels of W form a band edge, spin–orbit coupling mixes them, which can brighten a weak or forbidden transition, though not one that parity forbids.", "The order of its spins splits polarisations that the given structure makes alike, so the spread of the onsets is unsure, and the birefringence may owe something to that order.", "The remaining notes are on the crystal's structure and ground state.", "Learned potentials relaxed some other structures of this formula and put them higher, and DFT didn't calculate them, so one may still be lower.", "Without a U, the gap in r²SCAN of a compound with moments on an open d shell can be several times too narrow."]}, "run_times": {"this_property": ["HSE06 single point with band energies (20 atoms, 32 k-points, bands at 6 k-points, spin-polarised): 16 min on 16 vCPUs (AMD EPYC).", "r²SCAN single point with independent-particle optics, 2 runs (20 atoms, 168 k-points, spin-polarised): 1.9 min (1 k-point for the optics, 56 empty bands) and 27 min (86 empty bands) on 16 vCPUs (Intel Xeon).", "Together these used 12 vCPU-hours."]}}